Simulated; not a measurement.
{"formula": "C21H24O8S2", "space_group": "P1", "property": "orbital make-up of the electronic states", "method": {"name": "r²SCAN+rVV10, with Löwdin's projections of the states", "program": "our DFT code", "known_error": "In our tests on 61 crystals, our DFT code and VASP agreed within 0.05 eV on a centre and 1 point on a share nine times in ten, but another choice of orbitals often changes a share by 10 to 60% of itself, and typically moves a centre by 0.1 eV, or by 0.3 for an early metal's d and 0.7 for a metal's p."}, "notes": ["Our DFT code projects the states on free atoms' orbitals, made orthogonal by Löwdin's method, and our own script averages over energy, so counts and shares are approximate.", "A shell's centre is the mean energy of the middle 80% of its filled states, over all its element's atoms, and its marks are the means around their 10% and 90% points. Its count includes its share of the bonds, so a formally empty shell has one too.", "What a shell has below the lowest energy that is counted, as in the 2s bands of N, O and F, is left out, so its count can be short.", "Energies are from the valence-band top, and states are counted down to −12 eV. A shell may have gaps between its marks, so its centre is a mean and needn't be a level. Weight in a distant band can pull a mark far out, and the centre too.", "The shares of the highest filled and the lowest empty state are means over any states that are degenerate with them. Those within 0.3 eV can differ, since a flatter band nearby can outweigh that state.", "The rest of the states lies in shells that aren't named, such as most elements' outer s, or in no orbital, as between the atoms.", "The remaining notes are on the crystal's structure and ground state.", "In a crystal of molecules, the gap in r²SCAN+rVV10 was typically 35 to 45% narrower than by G₀W₀ in our tests."], "structure": {"cell": {"a": 5.251, "b": 8.024, "c": 13.266, "alpha": 94.18, "beta": 98.13, "gamma": 107.5}, "sites": [["C", "1a", 0, 0, 0], ["C", "1a", -0.0202, 0.1678, 0.3019], ["C", "1a", 0.0129, 0.0446, 0.2221], ["C", "1a", 0.0606, 0.6185, 0.2273], ["C", "1a", 0.0775, 0.187, 0.7977], ["C", "1a", 0.1656, 0.3571, 0.849], ["C", "1a", 0.1355, 0.5169, 0.5068], ["C", "1a", 0.1975, 0.6972, 0.5326], ["C", "1a", 0.2975, 0.4568, 0.448], ["C", "1a", 0.4164, 0.8136, 0.4998], ["C", "1a", 0.5156, 0.572, 0.4142], ["C", "1a", 0.5753, 0.7516, 0.4408], ["C", "1a", 0.6157, 0.4683, 0.1093], ["C", "1a", 0.6538, 0.5484, 0.7115], ["C", "1a", 0.7199, 0.2511, 0.6916], ["C", "1a", 0.7678, 0.9148, 0.1548], ["C", "1a", 0.803, 0.4227, 0.7423], ["C", "1a", 0.8196, 0.8575, 0.049], ["C", "1a", 0.8339, 0.6405, 0.1517], ["C", "1a", 0.8548, 0.1326, 0.7186], ["C", "1a", 1.0276, 0.474, 0.8212], ["H", "1a", -0.0309, 0.4235, 0.533], ["H", "1a", 0.0939, 0.6068, 0.8607], ["H", "1a", 0.0796, 0.7483, 0.5799], ["H", "1a", 0.163, 0.5384, 0.1901], ["H", "1a", 0.1942, 0.0049, 0.2345], ["H", "1a", 0.2019, 0.0546, 0.0465], ["H", "1a", 0.2091, 0.7454, 0.2581], ["H", "1a", 0.343, 0.3964, 0.9085], ["H", "1a", 0.4623, 0.9539, 0.5197], ["H", "1a", 0.449, 0.4936, 0.0607], ["H", "1a", 0.4371, 0.4803, 0.6894], ["H", "1a", 0.5344, 0.4007, 0.1719], ["H", "1a", 0.6366, 0.5208, 0.3685], ["H", "1a", 0.6861, 0.6542, 0.7729], ["H", "1a", 0.5425, 0.2093, 0.6315], ["H", "1a", 0.5941, 0.9643, 0.1496], ["H", "1a", 0.746, 0.843, 0.416], ["H", "1a", 0.6244, 0.7974, -0.0027], ["H", "1a", 0.6983, 0.3835, 0.0649], ["H", "1a", 0.723, 0.6097, 0.645], ["H", "1a", 0.787, -0.0008, 0.6801], ["H", "1a", 0.7821, 0.1719, 0.3154], ["H", "1a", 0.9085, 0.1038, 0.9868], ["H", "1a", 0.9805, 0.5536, 0.2906], ["O", "1a", 0.0228, 0.917, 0.9026], ["O", "1a", 0.0669, 0.2282, 0.2109], ["O", "1a", 0.0988, 0.1361, 0.4938], ["O", "1a", 0.2299, 0.9106, 0.7547], ["O", "1a", 0.4807, 0.1228, 0.9092], ["O", "1a", 0.4741, 0.2017, 0.391], ["O", "1a", 0.7059, 0.7552, 0.1991], ["O", "1a", 0.9504, 0.7303, 0.0718], ["S", "1a", 0.2335, 0.0336, 0.839], ["S", "1a", 0.2296, 0.2295, 0.4166]], "relaxed_in": "r²SCAN+rVV10", "starting_structure": "a measured one from the Crystallography Open Database"}, "values": {"filled_shells": {"C 2p": {"electrons_per_atom": 2.8, "centre_eV": -4.34, "lower_mark_eV": -8.9, "upper_mark_eV": -0.8}, "H 1s": {"electrons_per_atom": 0.7, "centre_eV": -4.96, "lower_mark_eV": -9.8, "upper_mark_eV": -2.2}, "O 2p": {"electrons_per_atom": 4.6, "centre_eV": -3.36, "lower_mark_eV": -7.6, "upper_mark_eV": -1.0}, "S 3p": {"electrons_per_atom": 1.6, "centre_eV": -6.67, "lower_mark_eV": -9.9, "upper_mark_eV": -3.6}}, "shares_within_0.3_eV_of_the_valence_band_top_percent": {"C 2p": 66, "O 2p": 27, "H 1s": 4, "the rest": 2}, "shares_within_0.3_eV_of_the_conduction_band_bottom_percent": {"C 2p": 79, "S 3p": 5, "O 2p": 5, "H 1s": 1, "the rest": 10}, "shares_of_the_highest_filled_state_percent": {"C 2p": 86, "O 2p": 7, "H 1s": 6, "the rest": 1}, "shares_of_the_lowest_empty_state_percent": {"C 2p": 80, "S 3p": 5, "O 2p": 4, "H 1s": 1, "the rest": 10}}, "ground_state": {"method": "r²SCAN+rVV10", "program": "our DFT code", "energy_above_hull_meV_per_atom": 245, "magnetic_order": "none"}, "notes_on_the_results": {"notes": ["The remaining notes are on the crystal's structure and ground state.", "Its volume ends 8% smaller than in the measured structure from which it began. The calculation leaves out thermal and zero-point expansion."]}, "run_times": {"this_property": ["Our DFT code, r²SCAN+rVV10 single point with density of states (55 atoms, 60 k-points, 440-point k-mesh for the density of states): 3.0 min on 16 vCPUs (AMD EPYC)."]}}